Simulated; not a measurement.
{"formula": "Ca2PbNpO6", "space_group": "R3", "property": "refractive index and optical absorption", "method": {"name": "r²SCAN by independent particles, moved to HSE06's gap, without excitons, local fields, phonons or spin–orbit coupling", "program": "dft", "known_error": "We have no test on magnets, and in our tests on 54 other crystals with direct gaps over 1.2 eV, it missed the refractive index measured below the gap by 3% on average."}, "notes": ["In a magnet one shift for all transitions is crude, and those within an ion's own shell, which colour many such crystals, are missing. With Pb and Np, spin–orbit coupling could lower the edge by anything from almost nothing to about 1.2 eV, and no value from this spectrum is corrected for that. If p, d or f levels of Pb and Np form a band edge, spin–orbit coupling mixes them, which can brighten a weak or forbidden transition, though not one that parity forbids. r²SCAN misplaces the f levels of Np, so the transitions from or to them are unreliable.", "Spin–orbit coupling, which is left out, splits a partly filled f shell, and may change the gap and this spectrum markedly.", "The onsets share the error of HSE06's gap. We have no test on such magnets, and in our tests on four magnetic dioxides of actinides HSE06 missed the measured gap by 0.3 eV on average.", "The remaining notes are on the crystal's structure and ground state.", "A partly filled 5f shell has several states in r²SCAN, and a calculation can end in one that is up to 0.1 eV per atom above the lowest, with another gap and another ranking of the magnetic orders.", "The ground state's moments on neptunium are the spins alone, without the orbital moments that spin–orbit coupling brings. The real moments on neptunium, and their order, may be quite different, or they may vanish.", "r²SCAN puts the filled 5f levels of neptunium too high and the empty ones too low, so the real gap may be much wider than r²SCAN's, as it was by 1.5 to 2 eV in our tests of three dioxides.", "With spin–orbit coupling a gap in r²SCAN is usually too narrow, so it needn't be nearer the real one than the gap without.", "r²SCAN can choose the wrong magnetic order, or give one to a crystal that really has none."], "caution": "Some of these results are doubtful; see the notes after them.", "values": {"refractive_index_at_long_wavelengths": 2.17, "electronic_permittivity": 4.73, "refractive_index_at_589_nm": 2.28, "refractive_index_at_589_nm_by_polarisation": {"across c": 2.29, "along c": 2.28}, "birefringence_at_long_wavelengths": 0.014, "birefringence_at_589_nm": 0.007, "abbe_number": 12, "onset_of_direct_absorption_at_1_per_μm_eV": 3.17, "onset_above_band_gap_eV": 0.0, "onset_of_direct_absorption_at_10_per_μm_eV": 3.37, "direct_absorption_at_589_nm_per_μm": 0, "efficiency_of_an_ideal_solar_cell_0.5_μm_thick_by_direct_absorption_percent": 3.0}, "structure": {"cell": {"a": 5.889, "c": 15.561}, "sites": [["Ca", "3a", 0, 0, 0], ["Ca", "3a", 0, 0, 0.4854], ["Pb", "3a", 0, 0, 0.2145], ["Np", "3a", 0, 0, 0.695], ["O", "9b", 0.0096, 0.7328, 0.6096], ["O", "9b", 0.0156, 0.3727, 0.4273]], "relaxed_in": "r²SCAN", "starting_structure": "a calculated one from the Alexandria database"}, "ground_state": {"method": "r²SCAN", "program": "dft", "energy_above_hull_meV_per_atom": 64, "magnetic_order": "antiferromagnetic", "kind_of_order_is_decided_in_this_method": false}, "notes_on_the_results": {"notes": ["Every transition is moved up by 1.02 eV, which makes the least direct gap 3.17 eV, as in HSE06. That is also its band gap.", "The transition across r²SCAN's least direct gap is weak: its Kane energy 2|p|²/m is 0.15 eV, as a mean over polarisations (0.05 across c and 0.36 along c). That is summed over the 2 transitions within about 0.03 eV of the lowest. The first transition at that point whose mean Kane energy is 1 eV or more lies 2.70 eV higher.", "The polarisations' onsets lie close together: their spread, from where one reaches 1 per μm to where all do, is 0.03 eV.", "Up to 10 eV, the mean ε₂, smoothed by 0.1 eV, has 5 peaks, of which the lowest in energy and the most prominent are 3.1 at 3.6 eV, 4.1 at 4.7 eV, 5.5 at 6.0 eV and 5.9 at 6.8 eV.", "Sunlight (AM1.5G) offers 1.1 mA/cm² above the band gap of 3.17 eV, of which a film 500 nm thick on a mirror, with no reflection at its front, absorbs 1.1. With only the radiative loss of a perfect absorber with that gap, a film's efficiency would be 3.0%.", "The order of its spins splits polarisations that the given structure makes alike, so the spread of the onsets is unsure, and the birefringence may owe something to that order.", "The remaining notes are on the crystal's structure and ground state.", "The magnetic order is undecided, since the lowest states are too close to rank with confidence.", "The gap depends on the order: in r²SCAN and on the same k-points, another state, with a net moment of 1.0 μB per formula unit, has a gap that is 0.07 eV narrower."]}, "run_times": {"this_property": ["HSE06 single point with band energies, 2 runs (20 atoms, 24 k-points, bands at 6 k-points, spin-polarised): 11 to 14 min each on 16 vCPUs (Intel Xeon).", "PBEsol+U single point, 2 runs (20 atoms, 12 k-points, spin-polarised): 87 to 96 s each on 4 vCPUs (Intel Xeon).", "PBEsol+U search for the lowest filling of the orbitals (20 atoms, 12 k-points, spin-polarised, light settings): 50 s on 4 vCPUs (Intel Xeon).", "r²SCAN single point with independent-particle optics, 2 runs (20 atoms, 200 k-points, spin-polarised): 6.3 min (1 k-point for the optics, 74 empty bands) and 69 min (109 empty bands, k·p interpolation between the k-points) on 16 vCPUs (Intel Xeon).", "Together these used 27 vCPU-hours."]}}